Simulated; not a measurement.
{"formula": "HfCo4Au", "space_group": "F-43m", "property": "optical response and colour of a metal", "method": {"name": "r²SCAN", "program": "dft", "known_error": "In our tests on 21 metals, its reflectance near 633 nm missed the measured one by 4 percentage points in the median, but by 19 to 28 in copper, TiN and AuAl₂, and in an earlier test by 38 in VN."}, "notes": ["The spectrum is that of independent particles, without local fields or spin–orbit coupling. The free electrons' damping isn't calculated, but taken as 0.1 eV. The transitions between bands are smeared by 0.1 eV, and their lifetimes, which would smooth peaks and dips, are left out.", "A reflectance is a flat surface's at normal incidence, and the colour is that of its mirror reflection in daylight. They and ε are means over polarisations. The film is free-standing and has that mean ε, and the sunlight is AM1.5G. The sphere is far smaller than the wavelength, and a value for a range is a mean over photon energy.", "These are the figures of the magnetic order that is given, and can change much with that order. The plasma energy and colour can be far off if the moments are false.", "The lowest plasmon is taken as the first energy at which ε₁ rises through zero with an ε₂ under 2, or under 5 if that zero is sharp. The strongest peak of energy loss can lie far higher. Over 8 eV ε₁ often grazes zero, so the plasmon can be many eV wide, and another zero could have counted. Its energy hasn't been tested against measurement.", "The remaining notes are on the crystal's structure and ground state.", "r²SCAN puts the magnetic metals Cr, Fe and Co too low in energy beside many of their compounds, so one that has been made can seem unstable, most of all where that element is among its competing phases.", "r²SCAN can give a metal moments that are too large, or that the real one lacks, and can choose the wrong order."], "values": {"unscreened_plasma_energy_of_free_electrons_eV": 3.86, "lowest_plasmon_eV": 13.54, "interband_onset_eV": null, "reflectance_percent": {"450 nm": 51, "550 nm": 55, "633 nm": 56, "650 nm": 57}, "permittivity_at_633_nm": {"ε1": -3.2, "ε2": 18}, "interband_ε2": {"0.5 eV": 84, "0.75 eV": 72, "1 eV": 56, "1.25 eV": 32, "1.5 eV": 31, "2 eV": 18, "3 eV": 16, "5 eV": 10}, "plasmonic_quality_−ε1/ε2_at_633_nm": 0.18, "colour_CIELAB": {"L*": 78, "a*": 0, "b*": 3, "C*": 3}, "sunlight_absorbed_by_an_opaque_piece_percent": 38, "daylight_through_a_10_nm_film_percent": 24, "absorption_of_a_small_sphere_in_water_um2_per_um3": {"400 to 700 nm": 15, "700 to 1350 nm": 4.4}, "mean_interband_ε2_from_800_to_2500_nm": 53}, "structure": {"cell": {"a": 6.827}, "sites": [["Hf", "4a", 0, 0, 0], ["Co", "16e", 0.6259, 0.6259, 0.6259], ["Au", "4c", 0.25, 0.25, 0.25]], "relaxed_in": "r²SCAN", "starting_structure": "a calculated one from the Alexandria database"}, "ground_state": {"method": "r²SCAN", "program": "dft", "energy_above_hull_meV_per_atom": 41, "magnetic_order": "ferromagnetic"}, "notes_on_the_results": {"notes": ["The mean ε₁ first rises through zero at 4.53 eV, but with an ε₂ of 8.2 that is too damped to count as a plasmon. The lowest zero that is sharp, or has little loss, is the plasmon at 13.54 eV.", "Up to 8 eV, the mean ε₂ of the transitions between bands has a local peak of 11 at 4.9 eV. It is already over 1 at 0.3 eV, the lowest energy that is looked at, so no onset is given. A clear window, in which it stays under 1 just above the plasmon, is looked for only where the plasmon lies under 5 eV.", "Between 0.5 and 5 eV, a small sphere of it in water absorbs with its most prominent peak at 4.48 eV, where its cross-section for each volume is 50 μm² per μm³ and ε is −0.46 + 8.4i. The sphere's plasmon needs ε₁ near −3.5 and a small ε₂."]}, "run_times": {"this_property": ["r²SCAN single point with independent-particle optics (6 atoms, 10×10×10 k-mesh, 112 bands, k·p interpolation between the k-points, spin-polarised): 76 s on 4 vCPUs (AMD EPYC)."]}}